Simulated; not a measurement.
{"material": "amorphous Nb₂Sr₂O₇ on 4H-SiC", "family": "amorphous insulators on GaN and silicon carbide", "design": {"channel": "4H-SiC", "host": "Sr", "guest": "Nb", "share": 0.5, "nitrogen": 0}, "what": "one periodic stack of amorphous Nb₂Sr₂O₇ and 4H-SiC(0001), with two interfaces", "formula": "Nb16Sr16C120H24O68Si120", "method": "Quenched from the melt with the learned potential PET-MAD, and partly relaxed in r²SCAN with the channel's inner planes held. The barriers use this stack's line-up, HSE06 edges for the channel, and dielectric-dependent PBE0 edges for the vibrating glass. The channel is two mirrored halves, whose backs are capped with hydrogen and face each other across a gap.", "check_against_measurements": {"summary": "Barriers for holes were compared with 18 photoemission values from three groups, mostly of simple oxides on GaN. A change of insulator within one group's values was 0.63 eV off, against 1.03 eV for predicting no change, but among the metal oxides alone it was hardly better than predicting no change. Barriers for electrons failed the same check (1.6 eV off, no better than no change), and oxynitrides, the interface's own dipole and the other properties are unchecked.", "properties": {"barrier for holes": {"bar": "missed, with an error in a change of 0.63 eV, where 0.5 was allowed and predicting no change gives 1.03", "least_change_taken_as_resolved": "0.65 eV"}}, "failed": {"barrier for electrons": "an error in a change of 1.63 eV, against a bar of 0.50 and 1.60 for predicting no change"}}, "known_limit": "Against 12 measured cases on GaN and SiC, ten of this method's conduction edges were within about 0.8 eV, as often high as low. MgO's was about 3 eV too low, and that of an oxide of Al and Ti 1.5 eV too high. So a change in the barrier for electrons between insulators was no better than predicting none.", "caveats": ["By our own rule, a cell is partly crystallised if its cations' strongest Bragg peak is over half a perfect crystal's. Glassy ones have 0.15 to 0.4 of it, and some lie between.", "The hybrid's gaps of these glasses can miss those of real films by about 2 eV either way. Silica's is 9.9 eV against a measured 8.9 (Afanas'ev and Stesmans, 2000), and MgO's barriers on GaN are 2.3 eV for holes and 0.1 for electrons, against a measured 1.2 and 2.8 (Supardan and colleagues, 2019)."], "quench_ps": 14.1, "partly_crystallised": false, "strongest_bragg_peak_of_the_cations": 0.496, "barriers_ev": {"electrons": -0.35, "holes": 3.118}, "r2scan_gap_at_one_k_point_ev": 1.822, "largest_force_left_ev_angstrom": 0.152, "structure_from_learned_potential": {"lattice_angstrom": [[9.228, 5.328, 0.0], [-9.228, 5.328, 0.0], [0.0, 0.0, 47.932]], "sites_fractional": [["Si", 0.0038, 0.5016, 0.5741], ["Si", 0.1643, 0.8409, 0.571], ["Si", 0.9965, 0.004, 0.5706], ["Si", 0.1645, 0.3341, 0.5721], ["Si", 0.3367, 0.6687, 0.5733], ["Si", 0.335, 0.1668, 0.5693], ["Si", 0.4942, 0.4954, 0.5729], ["Si", 0.6674, 0.8374, 0.5734], ["Si", 0.4969, 0.9989, 0.572], ["Si", 0.67, 0.3395, 0.5728], ["Si", 0.8381, 0.6755, 0.5741], ["Si", 0.8297, 0.1678, 0.571], ["C", 0.1678, 0.6708, 0.5605], ["C", 0.3325, 0.0001, 0.5574], ["C", 0.1662, 0.1686, 0.5584], ["C", 0.3315, 0.5001, 0.5589], ["C", 0.5014, 0.8343, 0.559], ["C", 0.502, 0.3359, 0.5583], ["C", 0.665, 0.6665, 0.5612], ["C", 0.8305, 0.0018, 0.5581], ["C", 0.6645, 0.1692, 0.5589], ["C", 0.8387, 0.5068, 0.5604], ["C", 0.998, 0.8378, 0.558], ["C", 0.999, 0.3349, 0.5591], ["Si", 0.1667, 0.6671, 0.5201], ["Si", 0.3333, 0.9996, 0.5187], ["Si", 0.1664, 0.1671, 0.5191], ["Si", 0.3332, 0.5001, 0.5196], ["Si", 0.5004, 0.8332, 0.5197], ["Si", 0.5008, 0.3343, 0.5192], ["Si", 0.6661, 0.6664, 0.5204], ["Si", 0.8322, 0.9999, 0.5191], ["Si", 0.6661, 0.1671, 0.5195], ["Si", 0.8347, 0.5016, 0.5202], ["Si", 0.9993, 0.8336, 0.519], ["Si", 0.9998, 0.334, 0.5195], ["C", 0.1667, 0.5, 0.5062], ["C", 0.3333, 0.8333, 0.5062], ["C", 0.1667, 1.0, 0.5062], ["C", 0.3333, 0.3333, 0.5062], ["C", 0.5, 0.6667, 0.5062], ["C", 0.5, 0.1667, 0.5062], ["C", 0.6667, 0.5, 0.5062], ["C", 0.8333, 0.8333, 0.5062], ["C", 0.6667, 1.0, 0.5062], ["C", 0.8333, 0.3333, 0.5062], ["C", 0.0, 0.6667, 0.5062], ["C", 0.0, 0.1667, 0.5062], ["Si", 0.1667, 0.5, 0.4667], ["Si", 0.3333, 0.8333, 0.4667], ["Si", 0.1667, 1.0, 0.4667], ["Si", 0.3333, 0.3333, 0.4667], ["Si", 0.5, 0.6667, 0.4667], ["Si", 0.5, 0.1667, 0.4667], ["Si", 0.6667, 0.5, 0.4667], ["Si", 0.8333, 0.8333, 0.4667], ["Si", 0.6667, 1.0, 0.4667], ["Si", 0.8333, 0.3333, 0.4667], ["Si", 0.0, 0.6667, 0.4667], ["Si", 0.0, 0.1667, 0.4667], ["C", 0.1667, 0.6667, 0.4535], ["C", 0.3333, 0.0, 0.4535], ["C", 0.1667, 0.1667, 0.4535], ["C", 0.3333, 0.5, 0.4535], ["C", 0.5, 0.8333, 0.4535], ["C", 0.5, 0.3333, 0.4535], ["C", 0.6667, 0.6667, 0.4535], ["C", 0.8333, 0.0, 0.4535], ["C", 0.6667, 0.1667, 0.4535], ["C", 0.8333, 0.5, 0.4535], ["C", 0.0, 0.8333, 0.4535], ["C", 0.0, 0.3333, 0.4535], ["Si", 0.1667, 0.6667, 0.4141], ["Si", 0.3333, 0.0, 0.4141], ["Si", 0.1667, 0.1667, 0.4141], ["Si", 0.3333, 0.5, 0.4141], ["Si", 0.5, 0.8333, 0.4141], ["Si", 0.5, 0.3333, 0.4141], ["Si", 0.6667, 0.6667, 0.4141], ["Si", 0.8333, 0.0, 0.4141], ["Si", 0.6667, 0.1667, 0.4141], ["Si", 0.8333, 0.5, 0.4141], ["Si", 0.0, 0.8333, 0.4141], ["Si", 0.0, 0.3333, 0.4141], ["C", 1.0, 0.5, 0.4011], ["C", 0.1667, 0.8333, 0.4011], ["C", 0.0, 0.0, 0.4011], ["C", 0.1667, 0.3333, 0.4011], ["C", 0.3333, 0.6667, 0.4011], ["C", 0.3333, 0.1667, 0.4011], ["C", 0.5, 0.5, 0.4011], ["C", 0.6667, 0.8333, 0.4011], ["C", 0.5, 1.0, 0.4011], ["C", 0.6667, 0.3333, 0.4011], ["C", 0.8333, 0.6667, 0.4011], ["C", 0.8333, 0.1667, 0.4011], ["Si", 1.0, 0.5, 0.3616], ["Si", 0.1667, 0.8333, 0.3616], ["Si", 0.0, 0.0, 0.3616], ["Si", 0.1667, 0.3333, 0.3616], ["Si", 0.3333, 0.6667, 0.3616], ["Si", 0.3333, 0.1667, 0.3616], ["Si", 0.5, 0.5, 0.3616], ["Si", 0.6667, 0.8333, 0.3616], ["Si", 0.5, 1.0, 0.3616], ["Si", 0.6667, 0.3333, 0.3616], ["Si", 0.8333, 0.6667, 0.3616], ["Si", 0.8333, 0.1667, 0.3616], ["C", 0.1667, 0.6667, 0.3485], ["C", 0.3333, 0.0, 0.3485], ["C", 0.1667, 0.1667, 0.3485], ["C", 0.3333, 0.5, 0.3485], ["C", 0.5, 0.8333, 0.3485], ["C", 0.5, 0.3333, 0.3485], ["C", 0.6667, 0.6667, 0.3485], ["C", 0.8333, 0.0, 0.3485], ["C", 0.6667, 0.1667, 0.3485], ["C", 0.8333, 0.5, 0.3485], ["C", 0.0, 0.8333, 0.3485], ["C", 0.0, 0.3333, 0.3485], ["H", 0.1667, 0.6667, 0.3261], ["H", 0.3333, 0.0, 0.3261], ["H", 0.1667, 0.1667, 0.3261], ["H", 0.3333, 0.5, 0.3261], ["H", 0.5, 0.8333, 0.3261], ["H", 0.5, 0.3333, 0.3261], ["H", 0.6667, 0.6667, 0.3261], ["H", 0.8333, 0.0, 0.3261], ["H", 0.6667, 0.1667, 0.3261], ["H", 0.8333, 0.5, 0.3261], ["H", 0.0, 0.8333, 0.3261], ["H", 0.0, 0.3333, 0.3261], ["Si", 0.0012, 0.4962, 0.0005], ["Si", 0.1668, 0.8361, 0.0022], ["Si", 0.0022, 0.0021, 0.9961], ["Si", 0.1719, 0.3365, 0.999], ["Si", 0.3346, 0.6666, 0.0019], ["Si", 0.3364, 0.1714, 0.0003], ["Si", 0.5045, 0.5008, 0.9994], ["Si", 0.6615, 0.8335, 0.9985], ["Si", 0.4975, 0.9984, 0.0001], ["Si", 0.6653, 0.331, 0.9993], ["Si", 0.8437, 0.6672, 0.9992], ["Si", 0.8299, 0.1654, 0.9995], ["C", 0.1654, 0.6658, 0.0135], ["C", 0.334, 0.0021, 0.0133], ["C", 0.1667, 0.1664, 0.0123], ["C", 0.3385, 0.5017, 0.0134], ["C", 0.4998, 0.8344, 0.014], ["C", 0.5032, 0.3357, 0.0135], ["C", 0.6724, 0.6693, 0.0111], ["C", 0.8329, 0.999, 0.0111], ["C", 0.6646, 0.1656, 0.0131], ["C", 0.8341, 0.4969, 0.0126], ["C", 0.0008, 0.8366, 0.0131], ["C", 0.9998, 0.3309, 0.0127], ["Si", 0.1661, 0.6662, 0.0529], ["Si", 0.3335, 0.0007, 0.0527], ["Si", 0.1661, 0.1661, 0.0518], ["Si", 0.3346, 0.4999, 0.0525], ["Si", 0.5006, 0.8339, 0.0528], ["Si", 0.5005, 0.3339, 0.0525], ["Si", 0.6679, 0.6675, 0.0516], ["Si", 0.8336, 0.9997, 0.0514], ["Si", 0.6663, 0.1666, 0.0524], ["Si", 0.8332, 0.4992, 0.0523], ["Si", 0.9997, 0.8346, 0.0523], ["Si", 0.9997, 0.3326, 0.0522], ["C", 0.1667, 0.5, 0.0655], ["C", 0.3333, 0.8333, 0.0655], ["C", 0.1667, 1.0, 0.0655], ["C", 0.3333, 0.3333, 0.0655], ["C", 0.5, 0.6667, 0.0655], ["C", 0.5, 0.1667, 0.0655], ["C", 0.6667, 0.5, 0.0655], ["C", 0.8333, 0.8333, 0.0655], ["C", 0.6667, 1.0, 0.0655], ["C", 0.8333, 0.3333, 0.0655], ["C", 0.0, 0.6667, 0.0655], ["C", 0.0, 0.1667, 0.0655], ["Si", 0.1667, 0.5, 0.1051], ["Si", 0.3333, 0.8333, 0.1051], ["Si", 0.1667, 1.0, 0.1051], ["Si", 0.3333, 0.3333, 0.1051], ["Si", 0.5, 0.6667, 0.1051], ["Si", 0.5, 0.1667, 0.1051], ["Si", 0.6667, 0.5, 0.1051], ["Si", 0.8333, 0.8333, 0.1051], ["Si", 0.6667, 1.0, 0.1051], ["Si", 0.8333, 0.3333, 0.1051], ["Si", 0.0, 0.6667, 0.1051], ["Si", 0.0, 0.1667, 0.1051], ["C", 0.1667, 0.6667, 0.1182], ["C", 0.3333, 0.0, 0.1182], ["C", 0.1667, 0.1667, 0.1182], ["C", 0.3333, 0.5, 0.1182], ["C", 0.5, 0.8333, 0.1182], ["C", 0.5, 0.3333, 0.1182], ["C", 0.6667, 0.6667, 0.1182], ["C", 0.8333, 0.0, 0.1182], ["C", 0.6667, 0.1667, 0.1182], ["C", 0.8333, 0.5, 0.1182], ["C", 0.0, 0.8333, 0.1182], ["C", 0.0, 0.3333, 0.1182], ["Si", 0.1667, 0.6667, 0.1576], ["Si", 0.3333, 0.0, 0.1576], ["Si", 0.1667, 0.1667, 0.1576], ["Si", 0.3333, 0.5, 0.1576], ["Si", 0.5, 0.8333, 0.1576], ["Si", 0.5, 0.3333, 0.1576], ["Si", 0.6667, 0.6667, 0.1576], ["Si", 0.8333, 0.0, 0.1576], ["Si", 0.6667, 0.1667, 0.1576], ["Si", 0.8333, 0.5, 0.1576], ["Si", 0.0, 0.8333, 0.1576], ["Si", 0.0, 0.3333, 0.1576], ["C", 1.0, 0.5, 0.1706], ["C", 0.1667, 0.8333, 0.1706], ["C", 0.0, 0.0, 0.1706], ["C", 0.1667, 0.3333, 0.1706], ["C", 0.3333, 0.6667, 0.1706], ["C", 0.3333, 0.1667, 0.1706], ["C", 0.5, 0.5, 0.1706], ["C", 0.6667, 0.8333, 0.1706], ["C", 0.5, 1.0, 0.1706], ["C", 0.6667, 0.3333, 0.1706], ["C", 0.8333, 0.6667, 0.1706], ["C", 0.8333, 0.1667, 0.1706], ["Si", 1.0, 0.5, 0.2101], ["Si", 0.1667, 0.8333, 0.2101], ["Si", 0.0, 0.0, 0.2101], ["Si", 0.1667, 0.3333, 0.2101], ["Si", 0.3333, 0.6667, 0.2101], ["Si", 0.3333, 0.1667, 0.2101], ["Si", 0.5, 0.5, 0.2101], ["Si", 0.6667, 0.8333, 0.2101], ["Si", 0.5, 1.0, 0.2101], ["Si", 0.6667, 0.3333, 0.2101], ["Si", 0.8333, 0.6667, 0.2101], ["Si", 0.8333, 0.1667, 0.2101], ["C", 0.1667, 0.6667, 0.2233], ["C", 0.3333, 0.0, 0.2233], ["C", 0.1667, 0.1667, 0.2233], ["C", 0.3333, 0.5, 0.2233], ["C", 0.5, 0.8333, 0.2233], ["C", 0.5, 0.3333, 0.2233], ["C", 0.6667, 0.6667, 0.2233], ["C", 0.8333, 0.0, 0.2233], ["C", 0.6667, 0.1667, 0.2233], ["C", 0.8333, 0.5, 0.2233], ["C", 0.0, 0.8333, 0.2233], ["C", 0.0, 0.3333, 0.2233], ["H", 0.1667, 0.6667, 0.2456], ["H", 0.3333, 0.0, 0.2456], ["H", 0.1667, 0.1667, 0.2456], ["H", 0.3333, 0.5, 0.2456], ["H", 0.5, 0.8333, 0.2456], ["H", 0.5, 0.3333, 0.2456], ["H", 0.6667, 0.6667, 0.2456], ["H", 0.8333, 0.0, 0.2456], ["H", 0.6667, 0.1667, 0.2456], ["H", 0.8333, 0.5, 0.2456], ["H", 0.0, 0.8333, 0.2456], ["H", 0.0, 0.3333, 0.2456], ["O", 0.4932, 0.9924, 0.9658], ["O", 0.5197, 0.4956, 0.965], ["Sr", 0.7365, 0.7187, 0.934], ["O", 0.8753, 0.8971, 0.6556], ["O", 0.9331, 0.4116, 0.6642], ["O", 0.1581, 0.1448, 0.7972], ["O", 0.6316, 0.8242, 0.9645], ["O", 0.7648, 0.9384, 0.7065], ["O", 0.0034, 0.7515, 0.7873], ["Nb", 0.0822, 0.4209, 0.6415], ["O", 0.0172, 0.4917, 0.6088], ["O", 0.4807, 0.9896, 0.6052], ["O", 0.3369, 0.4565, 0.7206], ["O", 0.3409, 0.1701, 0.6032], ["Sr", 0.9224, 0.4644, 0.7945], ["Sr", 0.2534, 0.0168, 0.9307], ["Nb", 0.0376, 0.3016, 0.8543], ["O", 0.1604, 0.8367, 0.9675], ["O", 0.2461, 0.3809, 0.6552], ["O", 0.5152, 0.1885, 0.9207], ["O", 0.1798, 0.3779, 0.7775], ["O", 0.6764, 0.6336, 0.6781], ["O", 0.369, 0.1751, 0.7238], ["O", 0.3984, 0.6945, 0.7612], ["O", 0.009, 0.5019, 0.965], ["Sr", 0.5717, 0.1686, 0.6387], ["O", 0.6785, 0.3526, 0.6063], ["O", 0.7573, 0.5015, 0.8275], ["Nb", 0.6223, 0.5499, 0.8176], ["O", 0.1059, 0.5417, 0.7374], ["O", 0.2105, 0.5937, 0.6591], ["O", 0.9225, 0.3789, 0.845], ["O", 0.6136, 0.2223, 0.6897], ["O", 0.8608, 0.704, 0.608], ["Nb", 0.8203, 0.029, 0.634], ["O", 0.3208, 0.2818, 0.9172], ["O", 0.4868, 0.6841, 0.9157], ["O", 0.8137, 0.2779, 0.9134], ["Sr", 0.7955, 0.5251, 0.6433], ["Sr", 0.9501, 0.9161, 0.8184], ["Sr", 0.792, 0.4458, 0.8809], ["Sr", 0.1121, 0.6827, 0.6979], ["O", 0.0304, 0.7561, 0.6569], ["O", 0.9687, 0.1947, 0.6537], ["O", 0.1191, 0.3569, 0.8886], ["O", 0.9575, 0.6608, 0.9128], ["Nb", 0.0108, 0.1663, 0.7668], ["O", 0.6079, 0.6459, 0.8469], ["O", 0.0045, 0.0025, 0.9622], ["O", 0.1812, 0.0769, 0.6482], ["Nb", 0.3224, 0.292, 0.6305], ["O", 0.3417, 0.9186, 0.6877], ["O", 0.1543, 0.8657, 0.605], ["O", 0.9831, 0.0058, 0.605], ["O", 0.7316, 0.7123, 0.7925], ["Nb", 0.4626, 0.0784, 0.7101], ["O", 0.6932, 0.7001, 0.7348], ["Sr", 0.4004, 0.484, 0.8813], ["O", 0.8123, 0.1663, 0.9652], ["O", 0.8232, 0.1589, 0.6054], ["Nb", 0.669, 0.1638, 0.9374], ["O", 0.163, 0.3299, 0.6065], ["O", 0.9127, 0.9611, 0.7684], ["O", 0.1809, 0.3522, 0.9664], ["O", 0.3371, 0.6757, 0.9681], ["Nb", 0.0342, 0.8967, 0.6337], ["Nb", 0.2981, 0.3333, 0.8074], ["O", 0.5992, 0.9804, 0.9199], ["Sr", 0.5036, 0.6555, 0.642], ["O", 0.2543, 0.7641, 0.9252], ["Nb", 0.2611, 0.523, 0.7477], ["Sr", 0.5482, 0.4334, 0.7319], ["Sr", 0.8222, 0.189, 0.6969], ["Nb", 0.4554, 0.7995, 0.9385], ["O", 0.5695, 0.0417, 0.7352], ["O", 0.96, 0.107, 0.8483], ["O", 0.0261, 0.2051, 0.7295], ["Sr", 0.3013, 0.8218, 0.6367], ["O", 0.4627, 0.3218, 0.6548], ["O", 0.6556, 0.3187, 0.9646], ["O", 0.2159, 0.4099, 0.8331], ["O", 0.4347, 0.356, 0.8347], ["O", 0.7875, 0.5224, 0.7585], ["Nb", 0.4889, 0.346, 0.937], ["Sr", 0.0262, 0.2231, 0.9333], ["O", 0.681, 0.8536, 0.6078], ["O", 0.4646, 0.4505, 0.7852], ["Sr", 0.2006, 0.2173, 0.6947], ["O", 0.3451, 0.6666, 0.6069], ["O", 0.4698, 0.4701, 0.6074], ["Sr", 0.6418, 0.8839, 0.7559], ["O", 0.6684, 0.0029, 0.6551], ["O", 0.8757, 0.6646, 0.9655], ["Nb", 0.8681, 0.7188, 0.7607], ["O", 0.9558, 0.7859, 0.7215], ["Nb", 0.0615, 0.6686, 0.9435], ["O", 0.3545, 0.1857, 0.9666], ["O", 0.8762, 0.2061, 0.7797], ["O", 0.6124, 0.4817, 0.9101], ["Nb", 0.7957, 0.7885, 0.7006]]}, "structure_after_r2scan": {"lattice_angstrom": [[9.228, 5.328, 0.0], [-9.228, 5.328, 0.0], [0.0, 0.0, 47.932]], "sites_fractional": [["Si", 0.0045, 0.5001, 0.5738], ["Si", 0.1648, 0.8386, 0.5704], ["Si", 0.9972, 0.0024, 0.5705], ["Si", 0.1655, 0.3326, 0.5719], ["Si", 0.3386, 0.6678, 0.5731], ["Si", 0.3348, 0.1656, 0.5693], ["Si", 0.4955, 0.4946, 0.5724], ["Si", 0.6683, 0.8369, 0.5728], ["Si", 0.4973, 0.9979, 0.5721], ["Si", 0.6691, 0.3367, 0.5726], ["Si", 0.8383, 0.6737, 0.5735], ["Si", 0.8305, 0.1667, 0.5711], ["C", 0.1689, 0.6693, 0.5605], ["C", 0.3331, 0.9995, 0.5576], ["C", 0.1665, 0.1673, 0.5585], ["C", 0.3324, 0.499, 0.559], ["C", 0.502, 0.8339, 0.5589], ["C", 0.502, 0.3345, 0.5583], ["C", 0.6655, 0.6657, 0.561], ["C", 0.8319, 0.0015, 0.5581], ["C", 0.665, 0.1677, 0.5591], ["C", 0.8384, 0.5046, 0.5605], ["C", 0.9986, 0.8366, 0.5578], ["C", 0.9995, 0.3335, 0.5593], ["Si", 0.1669, 0.6669, 0.52], ["Si", 0.3335, 0.9996, 0.5187], ["Si", 0.1663, 0.1668, 0.519], ["Si", 0.3333, 0.4998, 0.5195], ["Si", 0.5005, 0.8333, 0.5196], ["Si", 0.5007, 0.3339, 0.5191], ["Si", 0.6661, 0.6661, 0.5201], ["Si", 0.8325, 1.0, 0.519], ["Si", 0.6661, 0.1666, 0.5196], ["Si", 0.8347, 0.5011, 0.5202], ["Si", 0.9994, 0.8336, 0.5189], ["Si", 0.9998, 0.3336, 0.5195], ["C", 0.1667, 0.5, 0.5062], ["C", 0.3333, 0.8333, 0.5062], ["C", 0.1667, 1.0, 0.5062], ["C", 0.3333, 0.3333, 0.5062], ["C", 0.5, 0.6667, 0.5062], ["C", 0.5, 0.1667, 0.5062], ["C", 0.6667, 0.5, 0.5062], ["C", 0.8333, 0.8333, 0.5062], ["C", 0.6667, 1.0, 0.5062], ["C", 0.8333, 0.3333, 0.5062], ["C", 0.0, 0.6667, 0.5062], ["C", 0.0, 0.1667, 0.5062], ["Si", 0.1667, 0.5, 0.4667], ["Si", 0.3333, 0.8333, 0.4667], ["Si", 0.1667, 1.0, 0.4667], ["Si", 0.3333, 0.3333, 0.4667], ["Si", 0.5, 0.6667, 0.4667], ["Si", 0.5, 0.1667, 0.4667], ["Si", 0.6667, 0.5, 0.4667], ["Si", 0.8333, 0.8333, 0.4667], ["Si", 0.6667, 1.0, 0.4667], ["Si", 0.8333, 0.3333, 0.4667], ["Si", 0.0, 0.6667, 0.4667], ["Si", 0.0, 0.1667, 0.4667], ["C", 0.1667, 0.6667, 0.4535], ["C", 0.3333, 0.0, 0.4535], ["C", 0.1667, 0.1667, 0.4535], ["C", 0.3333, 0.5, 0.4535], ["C", 0.5, 0.8333, 0.4535], ["C", 0.5, 0.3333, 0.4535], ["C", 0.6667, 0.6667, 0.4535], ["C", 0.8333, 0.0, 0.4535], ["C", 0.6667, 0.1667, 0.4535], ["C", 0.8333, 0.5, 0.4535], ["C", 0.0, 0.8333, 0.4535], ["C", 0.0, 0.3333, 0.4535], ["Si", 0.1667, 0.6667, 0.4141], ["Si", 0.3333, 0.0, 0.4141], ["Si", 0.1667, 0.1667, 0.4141], ["Si", 0.3333, 0.5, 0.4141], ["Si", 0.5, 0.8333, 0.4141], ["Si", 0.5, 0.3333, 0.4141], ["Si", 0.6667, 0.6667, 0.4141], ["Si", 0.8333, 0.0, 0.4141], ["Si", 0.6667, 0.1667, 0.4141], ["Si", 0.8333, 0.5, 0.4141], ["Si", 0.0, 0.8333, 0.4141], ["Si", 0.0, 0.3333, 0.4141], ["C", 1.0, 0.5, 0.4011], ["C", 0.1667, 0.8333, 0.4011], ["C", 0.0, 0.0, 0.4011], ["C", 0.1667, 0.3333, 0.4011], ["C", 0.3333, 0.6667, 0.4011], ["C", 0.3333, 0.1667, 0.4011], ["C", 0.5, 0.5, 0.4011], ["C", 0.6667, 0.8333, 0.4011], ["C", 0.5, 1.0, 0.4011], ["C", 0.6667, 0.3333, 0.4011], ["C", 0.8333, 0.6667, 0.4011], ["C", 0.8333, 0.1667, 0.4011], ["Si", 1.0, 0.5, 0.3616], ["Si", 0.1667, 0.8333, 0.3616], ["Si", 0.0, 0.0, 0.3616], ["Si", 0.1667, 0.3333, 0.3616], ["Si", 0.3333, 0.6667, 0.3616], ["Si", 0.3333, 0.1667, 0.3616], ["Si", 0.5, 0.5, 0.3616], ["Si", 0.6667, 0.8333, 0.3616], ["Si", 0.5, 1.0, 0.3616], ["Si", 0.6667, 0.3333, 0.3616], ["Si", 0.8333, 0.6667, 0.3616], ["Si", 0.8333, 0.1667, 0.3616], ["C", 0.1667, 0.6667, 0.3485], ["C", 0.3333, 0.0, 0.3485], ["C", 0.1667, 0.1667, 0.3485], ["C", 0.3333, 0.5, 0.3485], ["C", 0.5, 0.8333, 0.3485], ["C", 0.5, 0.3333, 0.3485], ["C", 0.6667, 0.6667, 0.3485], ["C", 0.8333, 0.0, 0.3485], ["C", 0.6667, 0.1667, 0.3485], ["C", 0.8333, 0.5, 0.3485], ["C", 0.0, 0.8333, 0.3485], ["C", 0.0, 0.3333, 0.3485], ["H", 0.1667, 0.6667, 0.3261], ["H", 0.3333, 0.0, 0.3261], ["H", 0.1667, 0.1667, 0.3261], ["H", 0.3333, 0.5, 0.3261], ["H", 0.5, 0.8333, 0.3261], ["H", 0.5, 0.3333, 0.3261], ["H", 0.6667, 0.6667, 0.3261], ["H", 0.8333, 0.0, 0.3261], ["H", 0.6667, 0.1667, 0.3261], ["H", 0.8333, 0.5, 0.3261], ["H", 0.0, 0.8333, 0.3261], ["H", 0.0, 0.3333, 0.3261], ["Si", 0.0002, 0.4948, 0.0007], ["Si", 0.1651, 0.8343, 0.0022], ["Si", 0.0006, 0.0004, 0.9965], ["Si", 0.1702, 0.3346, 0.9991], ["Si", 0.3332, 0.6647, 0.002], ["Si", 0.3343, 0.169, 0.0006], ["Si", 0.5028, 0.4988, 0.9996], ["Si", 0.6595, 0.8316, 0.9984], ["Si", 0.4957, 0.996, 0.0002], ["Si", 0.6635, 0.3287, 0.9994], ["Si", 0.8419, 0.6661, 0.9995], ["Si", 0.8284, 0.1635, 0.9999], ["C", 0.1645, 0.6646, 0.0135], ["C", 0.3326, 0.0002, 0.0133], ["C", 0.1655, 0.1651, 0.0124], ["C", 0.337, 0.5, 0.0133], ["C", 0.4983, 0.8326, 0.014], ["C", 0.5017, 0.3337, 0.0135], ["C", 0.671, 0.6678, 0.011], ["C", 0.8313, 0.9973, 0.0111], ["C", 0.6632, 0.1638, 0.013], ["C", 0.8326, 0.4956, 0.0123], ["C", 0.9995, 0.8351, 0.0132], ["C", 0.9987, 0.3295, 0.0127], ["Si", 0.166, 0.666, 0.0529], ["Si", 0.3332, 0.0002, 0.0527], ["Si", 0.1659, 0.1659, 0.0518], ["Si", 0.3344, 0.4996, 0.0525], ["Si", 0.5003, 0.8336, 0.0528], ["Si", 0.5003, 0.3335, 0.0526], ["Si", 0.6678, 0.6673, 0.0517], ["Si", 0.8332, 0.9993, 0.0515], ["Si", 0.6659, 0.1661, 0.0524], ["Si", 0.8328, 0.4988, 0.0523], ["Si", 0.9995, 0.8343, 0.0524], ["Si", 0.9995, 0.3323, 0.0523], ["C", 0.1667, 0.5, 0.0655], ["C", 0.3333, 0.8333, 0.0655], ["C", 0.1667, 1.0, 0.0655], ["C", 0.3333, 0.3333, 0.0655], ["C", 0.5, 0.6667, 0.0655], ["C", 0.5, 0.1667, 0.0655], ["C", 0.6667, 0.5, 0.0655], ["C", 0.8333, 0.8333, 0.0655], ["C", 0.6667, 1.0, 0.0655], ["C", 0.8333, 0.3333, 0.0655], ["C", 0.0, 0.6667, 0.0655], ["C", 0.0, 0.1667, 0.0655], ["Si", 0.1667, 0.5, 0.1051], ["Si", 0.3333, 0.8333, 0.1051], ["Si", 0.1667, 1.0, 0.1051], ["Si", 0.3333, 0.3333, 0.1051], ["Si", 0.5, 0.6667, 0.1051], ["Si", 0.5, 0.1667, 0.1051], ["Si", 0.6667, 0.5, 0.1051], ["Si", 0.8333, 0.8333, 0.1051], ["Si", 0.6667, 1.0, 0.1051], ["Si", 0.8333, 0.3333, 0.1051], ["Si", 0.0, 0.6667, 0.1051], ["Si", 0.0, 0.1667, 0.1051], ["C", 0.1667, 0.6667, 0.1182], ["C", 0.3333, 0.0, 0.1182], ["C", 0.1667, 0.1667, 0.1182], ["C", 0.3333, 0.5, 0.1182], ["C", 0.5, 0.8333, 0.1182], ["C", 0.5, 0.3333, 0.1182], ["C", 0.6667, 0.6667, 0.1182], ["C", 0.8333, 0.0, 0.1182], ["C", 0.6667, 0.1667, 0.1182], ["C", 0.8333, 0.5, 0.1182], ["C", 0.0, 0.8333, 0.1182], ["C", 0.0, 0.3333, 0.1182], ["Si", 0.1667, 0.6667, 0.1576], ["Si", 0.3333, 0.0, 0.1576], ["Si", 0.1667, 0.1667, 0.1576], ["Si", 0.3333, 0.5, 0.1576], ["Si", 0.5, 0.8333, 0.1576], ["Si", 0.5, 0.3333, 0.1576], ["Si", 0.6667, 0.6667, 0.1576], ["Si", 0.8333, 0.0, 0.1576], ["Si", 0.6667, 0.1667, 0.1576], ["Si", 0.8333, 0.5, 0.1576], ["Si", 0.0, 0.8333, 0.1576], ["Si", 0.0, 0.3333, 0.1576], ["C", 1.0, 0.5, 0.1706], ["C", 0.1667, 0.8333, 0.1706], ["C", 0.0, 0.0, 0.1706], ["C", 0.1667, 0.3333, 0.1706], ["C", 0.3333, 0.6667, 0.1706], ["C", 0.3333, 0.1667, 0.1706], ["C", 0.5, 0.5, 0.1706], ["C", 0.6667, 0.8333, 0.1706], ["C", 0.5, 1.0, 0.1706], ["C", 0.6667, 0.3333, 0.1706], ["C", 0.8333, 0.6667, 0.1706], ["C", 0.8333, 0.1667, 0.1706], ["Si", 1.0, 0.5, 0.2101], ["Si", 0.1667, 0.8333, 0.2101], ["Si", 0.0, 0.0, 0.2101], ["Si", 0.1667, 0.3333, 0.2101], ["Si", 0.3333, 0.6667, 0.2101], ["Si", 0.3333, 0.1667, 0.2101], ["Si", 0.5, 0.5, 0.2101], ["Si", 0.6667, 0.8333, 0.2101], ["Si", 0.5, 1.0, 0.2101], ["Si", 0.6667, 0.3333, 0.2101], ["Si", 0.8333, 0.6667, 0.2101], ["Si", 0.8333, 0.1667, 0.2101], ["C", 0.1667, 0.6667, 0.2233], ["C", 0.3333, 0.0, 0.2233], ["C", 0.1667, 0.1667, 0.2233], ["C", 0.3333, 0.5, 0.2233], ["C", 0.5, 0.8333, 0.2233], ["C", 0.5, 0.3333, 0.2233], ["C", 0.6667, 0.6667, 0.2233], ["C", 0.8333, 0.0, 0.2233], ["C", 0.6667, 0.1667, 0.2233], ["C", 0.8333, 0.5, 0.2233], ["C", 0.0, 0.8333, 0.2233], ["C", 0.0, 0.3333, 0.2233], ["H", 0.1667, 0.6667, 0.2456], ["H", 0.3333, 0.0, 0.2456], ["H", 0.1667, 0.1667, 0.2456], ["H", 0.3333, 0.5, 0.2456], ["H", 0.5, 0.8333, 0.2456], ["H", 0.5, 0.3333, 0.2456], ["H", 0.6667, 0.6667, 0.2456], ["H", 0.8333, 0.0, 0.2456], ["H", 0.6667, 0.1667, 0.2456], ["H", 0.8333, 0.5, 0.2456], ["H", 0.0, 0.8333, 0.2456], ["H", 0.0, 0.3333, 0.2456], ["O", 0.4896, 0.9884, 0.9657], ["O", 0.5188, 0.4918, 0.965], ["Sr", 0.7229, 0.7102, 0.9344], ["O", 0.8721, 0.8858, 0.6559], ["O", 0.9283, 0.3936, 0.6621], ["O", 0.1433, 0.1215, 0.7945], ["O", 0.6279, 0.8204, 0.9644], ["O", 0.7645, 0.9212, 0.7059], ["O", 0.9851, 0.7155, 0.7842], ["Nb", 0.0845, 0.4123, 0.6407], ["O", 0.0179, 0.4905, 0.6087], ["O", 0.4815, 0.9878, 0.6055], ["O", 0.3352, 0.4181, 0.717], ["O", 0.3391, 0.1682, 0.6034], ["Sr", 0.8831, 0.4149, 0.7937], ["Sr", 0.25, 0.012, 0.9312], ["Nb", 0.019, 0.2708, 0.8531], ["O", 0.1575, 0.8337, 0.9675], ["O", 0.2456, 0.371, 0.6554], ["O", 0.513, 0.1838, 0.9206], ["O", 0.1639, 0.3537, 0.7744], ["O", 0.6832, 0.6166, 0.676], ["O", 0.3704, 0.1522, 0.7221], ["O", 0.3667, 0.6648, 0.7502], ["O", 0.0063, 0.499, 0.9651], ["Sr", 0.5821, 0.164, 0.6392], ["O", 0.674, 0.3455, 0.6062], ["O", 0.728, 0.4624, 0.8257], ["Nb", 0.5996, 0.5219, 0.8164], ["O", 0.0844, 0.4774, 0.7261], ["O", 0.2083, 0.5838, 0.6585], ["O", 0.8954, 0.3397, 0.845], ["O", 0.6245, 0.218, 0.6914], ["O", 0.8616, 0.7022, 0.6075], ["Nb", 0.8242, 0.0251, 0.6334], ["O", 0.3165, 0.2741, 0.9176], ["O", 0.4739, 0.6748, 0.9154], ["O", 0.8084, 0.2666, 0.9136], ["Sr", 0.813, 0.5207, 0.6404], ["Sr", 0.9407, 0.8839, 0.8152], ["Sr", 0.7774, 0.4243, 0.8817], ["Sr", 0.1235, 0.6795, 0.698], ["O", 0.0325, 0.751, 0.6575], ["O", 0.9732, 0.184, 0.654], ["O", 0.1052, 0.3259, 0.887], ["O", 0.9507, 0.6492, 0.9121], ["Nb", 0.9984, 0.1352, 0.7654], ["O", 0.5923, 0.6239, 0.8453], ["O", 0.0024, 0.0003, 0.9623], ["O", 0.1801, 0.0637, 0.6472], ["Nb", 0.333, 0.2973, 0.6301], ["O", 0.3542, 0.9096, 0.6857], ["O", 0.1538, 0.8588, 0.6047], ["O", 0.9829, 0.0018, 0.6052], ["O", 0.7163, 0.6764, 0.7899], ["Nb", 0.4705, 0.0626, 0.7098], ["O", 0.6888, 0.6751, 0.7307], ["Sr", 0.39, 0.4708, 0.8823], ["O", 0.809, 0.1622, 0.9654], ["O", 0.8249, 0.1575, 0.6058], ["Nb", 0.6637, 0.1542, 0.938], ["O", 0.1654, 0.327, 0.6065], ["O", 0.8958, 0.9299, 0.7671], ["O", 0.178, 0.3486, 0.9663], ["O", 0.3337, 0.6705, 0.9681], ["Nb", 0.0346, 0.8877, 0.6327], ["Nb", 0.2773, 0.3137, 0.8059], ["O", 0.5943, 0.9724, 0.9198], ["Sr", 0.5202, 0.6661, 0.6404], ["O", 0.2502, 0.7633, 0.9252], ["Nb", 0.243, 0.4788, 0.7413], ["Sr", 0.5617, 0.4171, 0.7135], ["Sr", 0.8403, 0.1902, 0.6979], ["Nb", 0.4428, 0.7926, 0.9382], ["O", 0.5638, 0.0181, 0.7365], ["O", 0.9552, 0.0797, 0.8456], ["O", 0.029, 0.1739, 0.7282], ["Sr", 0.3003, 0.8144, 0.6357], ["O", 0.458, 0.3088, 0.6571], ["O", 0.6517, 0.3137, 0.9645], ["O", 0.1892, 0.3886, 0.8304], ["O", 0.4113, 0.3321, 0.8333], ["O", 0.7764, 0.4889, 0.7531], ["Nb", 0.485, 0.3393, 0.9377], ["Sr", 0.0218, 0.2134, 0.9342], ["O", 0.684, 0.8526, 0.6072], ["O", 0.4418, 0.4441, 0.7855], ["Sr", 0.1957, 0.1836, 0.6924], ["O", 0.3507, 0.6644, 0.6067], ["O", 0.4743, 0.4696, 0.6076], ["Sr", 0.6225, 0.8427, 0.7526], ["O", 0.6721, 0.9941, 0.6552], ["O", 0.8745, 0.6637, 0.9653], ["Nb", 0.8485, 0.6824, 0.7574], ["O", 0.9541, 0.7686, 0.72], ["Nb", 0.0474, 0.6636, 0.9444], ["O", 0.3521, 0.1817, 0.9667], ["O", 0.8634, 0.1786, 0.7768], ["O", 0.6049, 0.475, 0.91], ["Nb", 0.8053, 0.7804, 0.6973]]}, "definitions": "The barrier for holes is the channel's valence edge less the insulator's, and that for electrons is the insulator's conduction edge less the channel's. By our own rule, the glass's valence edge passes over one filled level for every 20 anions, which in oxides usually puts it 0.2 to 0.7 eV under the highest, and with nitrogen can put it further. Its conduction edge passes over up to as many empty levels that are spread over fewer than ten atoms.", "run_times": ["r²SCAN and HSE06 on the channel's crystal (8 atoms): 8 s on 16 vCPUs (Intel Xeon).", "melt, quench and vibrations of the glass with PET-MAD, 6 runs (99 atoms): 1,498 to 3,215 s each on 4 vCPUs (AMD EPYC).", "r²SCAN relaxation of the glass in the DFT code, 6 runs (99 atoms): 225 to 737 s each on 16 vCPUs (AMD EPYC, Intel Xeon).", "levels of the glass in the DFT code, once with HSE06 and twice with dielectric-dependent PBE0, 6 runs (99 atoms): 317 to 440 s each on 16 vCPUs (AMD EPYC, Intel Xeon).", "melt and quench of the insulator on the channel with PET-MAD, 10 runs (268 atoms): 671 to 1,529 s each on 16 vCPUs (AMD EPYC, Intel Xeon).", "r²SCAN relaxation of the stack in the DFT code, 10 runs (364 atoms): 271 to 565 s each on 16 vCPUs (AMD EPYC, Intel Xeon)."]}